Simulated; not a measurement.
{"formula": "TaI2Cl2", "space_group": "Immm", "property": "point defect", "of": {"defect": "F on Cl's site"}, "method": {"name": "HSE06 supercell at one k-point, with the atoms held where r²SCAN+rVV10 left them after a search in PBEsol, and corrected for its size", "program": "VASP 6.6.1, with our DFT code for the band gap and the permittivities, and pydefect 0.10.1 for the correction"}, "notes": ["Charges from +2 to −2 were calculated, in a supercell of 50 atoms whose images lie 11.1 Å apart. There, at one mean-value k-point, away from Γ, VASP relaxed 14 defect structures with PBEsol, and then, with r²SCAN+rVV10, the best at each charge that the defect held. A relaxation stops, often at its first step in the second functional, once it is predicted to gain under 4 meV more in the first or 8 meV in the second, and that gain is counted. One that runs out of steps may have up to 50 meV left. The size correction (after Kumagai and Oba) uses a static permittivity of 5.5 to 11.0 by axis.", "An electron that might trap itself beside it wasn't sought. Only the nearest neighbours are listed, so longer bonds may be left out.", "The remaining notes are on the crystal's structure and ground state.", "The gap of a halide in r²SCAN+rVV10 is typically 25 to 35% too narrow, by our tests."], "structure": {"cell": {"a": 7.503, "b": 8.182, "c": 9.816}, "sites": [["Ta", "4e", 0.208, 0, 0], ["I", "4i", 0, 0, 0.231], ["I", "4j", 0.5, 0, 0.1936], ["Cl", "8n", 0.23, 0.2826, 0]], "relaxed_in": "r²SCAN+rVV10", "starting_structure": "a calculated one from the Materials Project"}, "values": {"host_band_gap_eV": 2.0, "stable_charges": [0], "transition_levels": []}, "ground_state": {"method": "r²SCAN+rVV10", "program": "our DFT code", "energy_above_hull_meV_per_atom": 0, "magnetic_order": "none"}, "notes_on_the_results": {"notes": ["VASP then ran HSE06 on one of the defect's structures and on the perfect cell, with the atoms held. Those are the states that were stable in r²SCAN or might become so, and the hybrid hasn't tested any other charge. The valence-band top is the perfect cell's highest level, moved by r²SCAN's step from its k-point to the true top, and the gap of 2.0 eV is HSE06's by our DFT code. These values leave out spin–orbit coupling, which narrows the ground state's gap by 0.06 eV.", "The defect is neutral at every Fermi level, with no level found in the gap. No positive state was found to be stable in the gap. No negative state was found to be stable in the gap.", "Counting from the valence-band top, the study from r²SCAN+rVV10's energies, in the same gap, has no level in the gap.", "At a charge of 0, it has 1 Ta at 1.89 Å, where Cl had 1 Ta at 2.32 Å, and lies 0.4 Å off the site."], "on_the_method": {"known_error": "This sort of defect wasn't checked systematically, but donors' levels deeper than 0.1 eV were 0.3 eV from measured ones on average, and anion vacancies' 0.5 eV."}}, "run_times": {"this_property": ["Our DFT code, r²SCAN single point, 2 runs (10 atoms): 8 s (3×3×3 k-mesh) and 13 s (5×5×5 k-mesh) on 4 vCPUs (AMD EPYC).", "Our DFT code, r²SCAN single point with band energies, 2 runs (10 atoms, 3×3×3 k-mesh): 11 s (bands at 24 k-points) and 18 s (bands at 55 k-points) on 4 vCPUs (AMD EPYC).", "Our DFT code, HSE06 single point with band energies (10 atoms, 4×4×4 k-mesh, bands at 2 k-points): 2.2 min on 16 vCPUs (Intel Xeon).", "Our DFT code, r²SCAN single point with band energies (10 atoms, 4×4×4 k-mesh, bands at 4 k-points): 17 s on 4 vCPUs (Intel Xeon).", "Our DFT code, r²SCAN DFPT Γ-point phonons, permittivity and Born charges with their ground state (10 atoms, 96 k-points, further k-points of its own for the field's response): 70 s on 16 vCPUs (Intel Xeon).", "pydefect, finite-size charge corrections, 11 runs: 2 to 3 s each on 4 vCPUs (AMD EPYC), summing to 29 s.", "Its runs, timed or not, include those on the perfect crystal, and the semilocal search for the defect's structures."]}}